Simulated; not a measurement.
{"formula": "YbCr4Al8", "space_group": "I4/mmm", "property": "Bader charges", "method": {"name": "r²SCAN, with Bader's analysis of the density", "program": "our DFT code", "known_error": "In our tests on over 100 crystals, our DFT code's and VASP's mean charges of an element differed by 0.01 e in the median, and by about 0.3 e at most, in perchlorates, where our DFT code's match a calculation with all the electrons."}, "notes": ["Sites are numbered by element in the order of the structure's list, and are given only where an element's atoms differ by 0.05 e or more.", "A Bader charge is not an oxidation state: in a salt it's usually smaller, and in an alloy it also counts how the atoms share the space.", "Our own script averages the atoms' charges, and gives any maximum of the density on a bond between two like atoms of a non-metal or metalloid to those atoms.", "Electrons between the atoms, as in an electride, count as an atom's unless the density has a maximum there.", "The values leave out spin–orbit coupling.", "The remaining notes are on the crystal's structure and ground state.", "r²SCAN binds trivalent Yb too weakly, by about 0.6 eV for each Yb atom beyond its usual error, and divalent YbCl₂ by 0.4, in our tests against measurement. It also puts Yb's filled 4f levels too high, which narrows the gap of a compound of divalent Yb or closes it. r²SCAN puts the magnetic metals Cr, Fe and Co too low in energy beside many of their compounds, so one that has been made can seem unstable, most of all where that element is among its competing phases.", "r²SCAN can give a metal moments that are too large, or that the real one lacks, and can choose the wrong order."], "caution": "The crystal's structure or ground state is in some doubt; see the notes after the results.", "structure": {"cell": {"a": 9.015, "c": 5.206}, "sites": [["Yb", "2a", 0, 0, 0], ["Cr", "8f", 0.25, 0.25, 0.25], ["Al", "8i", 0.3467, 0, 0], ["Al", "8j", 0.2749, 0.5, 0]], "relaxed_in": "r²SCAN", "starting_structure": "a calculated one from the Materials Project"}, "values": {"mean_charges_e": {"Yb": 1.35, "Cr": -0.48, "Al": 0.07}, "charges_of_unlike_sites_e": {"Al1": 0.14, "Al2": 0.0}, "mean_basin_volumes_Å3": {"Yb": 16.3, "Cr": 16.7, "Al": 16.0}}, "ground_state": {"method": "r²SCAN", "program": "our DFT code", "energy_above_hull_meV_per_atom": 5, "magnetic_order": "antiferromagnetic"}, "notes_on_the_results": {"notes": ["The remaining notes are on the crystal's structure and ground state.", "Spin–orbit coupling takes the ground state's density of states at the Fermi level from 0.38 to 0.95 per eV per atom. So large a change may come from a sharp peak, and is then unreliable."]}, "run_times": {"this_property": ["Our DFT code, r²SCAN single point with Bader charges (26 atoms, 250 k-points, spin-polarised): 73 s on 16 vCPUs (Intel Xeon)."]}}